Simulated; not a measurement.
{"property": "XPS core-level shifts at a defect", "host": "zinc-blende ZnS", "formula": "ZnS", "space_group": "F-43m", "defect": "Al on a site of Zn next to a vacancy of Zn", "symbol": "Al_Zn–v_Zn(-1)", "charge": -1, "series": ["Core-level shifts of Al in zinc-blende ZnS", "Core-level shifts of the host's atoms around a guest on a site of Zn next to a vacancy of Zn in zinc-blende ZnS"], "method": "Every value is calculated by DFT, and not measured, in the plane-wave PAW program VASP 6.6.1. The cell has 216 sites, on a lattice from r²SCAN in our DFT code, with one mean-value k-point, a cutoff of 320 eV, a finer grid for the density than usual and the PAW files Al_GW, S_GW and Zn. The start is the lowest state of this charge in an earlier search of many sites, shapes and spins, in r²SCAN and HSE06. Its relaxation is in the meta-GGA r²SCAN, as a closed shell. That state's bonds, charges and core levels are used to choose at most three atoms, within 5.5 Å of the defect. On that structure, r²SCAN, the screened hybrid HSE06 and the GGA PBEsol give each one's binding energy as the difference of two total energies (ΔSCF), without and with a whole core hole. Its electron leaves the cell, the valence electrons relax, and the atoms and the other core electrons are held. The hole has no spin, and there is no spin–orbit coupling. Such an energy holds a constant of the PAW file, so only its shift is given, from a reference in the same supercell. Our own code aligns each cell with the perfect one by its far atoms' core levels, and takes out the potential of a charged defect's images, as Kumagai and Oba's point charges (Phys. Rev. B 89, 195205) in the crystal's calculated static permittivity. Bader charges are from critic2, with the smooth valence density summed in the whole density's basins, so they can differ from all-electron ones. The warm-ups start from neutral atoms' density, which in a charged cell draws a harmless warning from VASP's mixer (BRMIX).", "definitions": "A positive shift is to a higher binding energy. It's that between two peaks of one sample, with one Fermi level, in the limit of few defects. A defect that moves the Fermi level also moves all the peaks together, which isn't counted. A charged defect's own potential is counted, with no screening by free carriers or by a nearby defect of the other sign. The initial-state part is from the Kohn–Sham core level in the ground state, and the screening part is the rest, which is negative where the electrons screen the hole better than at the reference. The final state is the one that an SCF with a closed shell reached, and there are no satellites, widths or intensities. Few atoms lie beside a dilute defect, so a shift doesn't show that its peak could be seen. A small v is a vacancy.", "lab_check": "This method missed its lab check, whose mark was a mean miss of 25%. On 36 shifts of a host's atom with one or two known bonds changed, r²SCAN's mean miss was 0.63 eV, or 56% of the measured shifts' mean size (59% in HSE06 and 52% in PBEsol). Of the 34 that were measured at 0.3 eV or more, it gave 33 the right sign and 1 almost no shift, but it gave the smaller shift of Si–H in silicon the wrong sign. All are lines of O, C, Si, Ge or As, so no metal's line was checked, and none was measured at a lone defect in a bulk crystal. They are of the same bond at a surface, at an interface or in a film, where its strain, screening and charge differ. Our shift was too large in 13 of the 14 where our defect was charged (mostly O–H), and too small in 15 of the 22 where it was neutral. On 6 shifts between two forms of a guest, mostly in heavily doped or implanted samples, r²SCAN's mean miss was 2.55 eV (89%), with every sign right. Most of that miss is from two shifts in SiO₂ between forms of opposite charge, which it made about 2.5 times too large.", "known_error": "In our tests in r²SCAN, a cell about twice as large moved 35 shifts at 16 charged defects by a mean 0.02 eV (1.5% of their mean size) and at most 0.08, and 12 shifts at 6 neutral ones by a mean 0.04 eV (6%) and at most 0.15, at a deep defect in silicon. A cutoff of 600 eV with harder PAW files for the light elements moved 20 shifts by a mean 0.01 eV (0.7%). Like atoms' core levels in the perfect cells differ by up to 0.04 eV, and mostly by under 0.01, so a shift of under 0.1 eV means little. Searching 61 defects again, with three times the random moves, found a lower state at 7 of their 183 stable charges (4%).", "notes": ["In our tests on a few gas molecules, the frozen core of this PAW file for Al put two Al 2p shifts a mean 0.15 eV (12%) off all-electron ΔSCF's in PySCF.", "In our tests on a few gas molecules, the frozen core of this PAW file for S made S 2p shifts about 6% larger than all-electron ΔSCF's in PySCF."], "lines": [{"line": "Al 2p", "atom": "Al1", "which": "the defect's own Al", "neighbours_in_r²SCAN": "4 S at 2.21 to 2.30 Å", "Bader_charge_in_r²SCAN_e": 2.28, "against": "the line of Al_Zn(+1) in the same crystal", "shift_eV": {"r²SCAN": -0.92, "HSE06": -0.94, "PBEsol": -0.88}, "agreement_between_methods": "The three methods agree on the sign. They span 0.06 eV, or 7% of their mean size.", "parts_in_r²SCAN_eV": {"initial_state": -0.94, "screening": 0.02}, "alignment_and_images_included_in_r²SCAN_eV": -0.59, "reference_sites_in_r²SCAN": [{"neighbours": "4 S at 2.27 Å", "Bader_charge_e": 2.28}]}, {"line": "S 2p", "atom": "S2", "which": "the S whose bonds the defect changes most, or one of several such, which is on or near a site of its own, 2.2 Å from the nearest part of the defect", "neighbours_in_r²SCAN": "1 Al at 2.21 Å and 2 Zn at 2.31 Å", "Bader_charge_in_r²SCAN_e": -1.16, "against": "the line of S in the perfect crystal", "shift_eV": {"r²SCAN": -0.69, "HSE06": -0.68, "PBEsol": -0.67}, "agreement_between_methods": "The three methods agree on the sign. They span 0.02 eV, or 3% of their mean size.", "parts_in_r²SCAN_eV": {"initial_state": -0.84, "screening": 0.15}, "alignment_and_images_included_in_r²SCAN_eV": -0.29, "reference_sites_in_r²SCAN": [{"neighbours": "4 Zn at 2.33 Å", "Bader_charge_e": -0.94}]}, {"line": "S 2p", "atom": "S5", "which": "of the S at and around the defect, the one with the largest initial-state shift, which is on or near a site of its own, 2.2 Å from the nearest part of the defect", "neighbours_in_r²SCAN": "3 Zn at 2.26 Å", "Bader_charge_in_r²SCAN_e": -0.89, "against": "the line of S in the perfect crystal", "shift_eV": {"r²SCAN": -1.31, "HSE06": -1.34, "PBEsol": -1.22}, "agreement_between_methods": "The three methods agree on the sign. They span 0.12 eV, or 9% of their mean size.", "parts_in_r²SCAN_eV": {"initial_state": -1.36, "screening": 0.05}, "alignment_and_images_included_in_r²SCAN_eV": -0.28, "reference_sites_in_r²SCAN": [{"neighbours": "4 Zn at 2.33 Å", "Bader_charge_e": -0.94}]}], "structure_in_r²SCAN": {"shape": "One Al lies on a 4-fold site of Zn, with 4 S at 2.21 to 2.30 Å. A 4-fold site of Zn is empty, 3.77 Å from the Al.", "largest_force_eV_per_Å": 0.01, "triplet_above_the_closed_shell_at_this_structure_and_k_point_eV": 3.02, "nearest_and_most_shifted_atoms": {"columns": "atom, x, y and z (Å from the defect's middle), Bader charge (e), and initial-state shift (eV; Al 2p, S 2p and Zn 2p) from its own site in the perfect crystal, or for one of the defect's own atoms from its reference", "rows": ["Al1 1.332 -1.331 -0.022 +2.28 -0.94", "S2 0.035 -0.036 -1.253 -1.16 -0.84", "S3 -2.626 0.047 1.301 -0.89 -1.29", "S4 -0.046 2.627 1.303 -0.89 -1.30", "S5 -2.619 2.619 -1.269 -0.89 -1.36", "S6 0.054 -2.668 1.334 -1.17 -0.03", "S7 2.668 -0.054 1.334 -1.17 -0.03", "S8 2.691 -2.690 -1.288 -1.17 +0.09", "Zn9 1.334 1.300 -2.617 +0.94 -0.40", "Zn10 -1.300 -1.335 -2.617 +0.94 -0.40", "Zn11 -1.417 -1.258 2.676 +0.93 -0.48", "Zn12 1.259 1.417 2.676 +0.93 -0.48", "Zn13 -3.959 3.959 -0.033 +0.93 -0.66", "Zn14 -3.965 1.286 2.647 +0.93 -0.63", "Zn15 -1.286 3.965 2.649 +0.93 -0.63", "Zn16 -1.398 3.972 -2.602 +0.93 -0.64", "Zn17 -3.972 1.398 -2.603 +0.93 -0.64"]}, "references": {"Al_Zn(+1)": "One Al lies on a 4-fold site of Zn, with 4 S at 2.27 Å."}, "primitive_cell_Å": ["2.6951 -2.6951 0.0000", "-2.6951 0.0000 -2.6951", "2.6951 2.6951 0.0000"], "supercell_matrix": [[-3, 0, 3], [-3, 0, -3], [-3, -6, -3]], "nearest_image_Å": 16.2}, "run_times": ["r²SCAN relaxation in VASP, with core levels and a triplet's single point, 2 runs (215 to 216 atoms): 1,590 to 1,854 s each on 16 vCPUs (AMD EPYC).", "r²SCAN relaxation of the perfect cell in VASP, with core levels (216 atoms): 794 s on 16 vCPUs (Intel Xeon).", "r²SCAN single point in VASP, and its Bader charges in critic2, 3 runs (215 to 216 atoms): 949 to 1,267 s each on 16 vCPUs (AMD EPYC, Intel Xeon).", "r²SCAN single points without a core hole and with each, in VASP, from a semilocal warm-up, 3 runs (215 to 216 atoms): 1,548 to 2,840 s each on 16 vCPUs (AMD EPYC, Intel Xeon).", "HSE06 single point without a core hole, in VASP, from a semilocal warm-up, 3 runs (215 to 216 atoms): 3,284 to 4,326 s each on 16 vCPUs (AMD EPYC).", "HSE06 single point with a core hole, in VASP, from a semilocal warm-up, 5 runs (215 to 216 atoms): 3,568 to 5,857 s each on 16 vCPUs (AMD EPYC, Intel Xeon).", "PBEsol single points without a core hole and with each, in VASP, from a semilocal warm-up, 3 runs (215 to 216 atoms): 1,099 to 2,000 s each on 16 vCPUs (AMD EPYC, Intel Xeon).", "PBEsol single point without a core hole, in VASP, from a semilocal warm-up (216 atoms): 475 s on 16 vCPUs (AMD EPYC)."]}